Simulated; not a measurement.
{"formula": "Ti3Te", "space_group": "Pm-3n", "property": "relaxed structure and formation energy", "method": {"name": "r²SCAN", "program": "dft", "known_error": "On compounds other than oxides and halides in our tests, it missed measured formation enthalpies by 0.06 eV per atom and volumes by 1.6% on average. Its competing phases and elements may have used any of our builds. Put on one zero, their energies agreed within 0.13 meV per atom in nine of ten, but about one magnetic run in fifty ended in another state."}, "notes": ["A learned potential took the relaxation's first steps, and DFT finished it. No distortion of lower symmetry was looked for, except any that an order of spins or orbitals brings, so the crystal may be unstable against one.", "The values with spin–orbit coupling rest on a further run, with no atom moved and the spins started along c. All the others leave it out.", "The hull is built from a list of measured and predicted phases of these elements, in the same method. Most of those were relaxed by a learned potential and then loosely by DFT, which in a few left the potential's cell as it was.", "In our tests the cohesive energies of 22 transition metals missed by 0.4 eV per atom on average, and a compound carries its elements' errors in proportion.", "The states at the Fermi level are averaged over about 0.1 eV.", "The formation energy is relative to ω-Ti (lower in r²SCAN than its usual form) and trigonal Te."], "caution": "Some of these results are doubtful; see the notes after them.", "structure": {"cell": {"a": 5.189}, "sites": [["Ti", "6c", 0.25, 0, 0.5], ["Te", "2a", 0, 0, 0]], "relaxed_in": "r²SCAN", "before_relaxation": {"source": "a calculated one from the Alexandria database", "space_group": "Pm-3n", "cell": {"a": 5.195}, "sites": [["Ti", "6c", 0.25, 0, 0.5], ["Te", "2a", 0, 0, 0]]}}, "values": {"formation_energy_eV_per_atom": -0.372, "energy_above_hull_meV_per_atom": 71, "cohesive_energy_eV_per_atom": 4.45, "band_gap_eV": 0.0, "states_at_fermi_level_per_eV_per_atom": 1.2, "unenhanced_sommerfeld_coefficient_mJ_per_K2_per_mol_of_atoms": 2.82, "density_g_per_cm3": 6.45, "volume_Å3_per_atom": 17.47, "magnetic_order": "ferromagnetic", "kind_of_order_is_decided_in_this_method": false, "net_moment_μB_per_formula_unit": 1.39, "formation_energy_with_spin_orbit_eV_per_atom": -0.365, "band_gap_with_spin_orbit_eV": 0.0, "states_at_fermi_level_with_spin_orbit_per_eV_per_atom": 1.19, "dimensions_of_bonding": 3, "is_polar": false, "nearest_neighbours_Å": {"Ti–Ti": 2.59, "Ti–Te": 2.9}, "neighbours": {"Ti": "10 Ti (2 at 2.59 and 8 at 3.18 Å) and 4 Te at 2.90 Å", "Te": "12 Ti at 2.90 Å [TeTi₁₂ icosahedron]"}, "lowest_mixture_of_other_formulas": [{"formula": "Ti5Te4", "space_group": "I4/m", "share_of_atoms": 0.562, "formation_energy_eV_per_atom": -0.788, "structure_is_from": "the Materials Project"}, {"formula": "Ti", "share_of_atoms": 0.438}], "energy_above_that_mixture_meV_per_atom": 71}, "notes_on_the_results": {"notes": ["Through its 4 Te, Ti shares edges with 10 Ti, and corners with 24 Ti (Ti–Te–Ti 114 to 180°).", "Another structure of this formula, one built by analogy with a form of Zr₃Te, in space group I-4, lies 47 meV per atom below the crystal. That structure has a formation energy of −0.419 eV per atom and 18.4 Å³ per atom, and is listed with 16 atoms in its primitive cell. On its own mesh of k-points, that structure's gap is zero in r²SCAN (a full calculation may find another magnetic order, and a gap that differs by about 1 eV).", "The relaxed crystal is itself among the listed phases, one built by analogy with a form of Ti₃Sb.", "The magnetic order is undecided, since the lowest states are too close to rank with confidence. DFT often gives a metal weak moments that the real one lacks, so this one's may not be real."]}, "run_times": {"relaxation_and_ground_state": ["The learned potential PET-MAD, first guess at the structure, which DFT may not use (8 atoms): 13 s on 4 vCPUs (AMD EPYC).", "r²SCAN single point, 10 runs: from 5 s (8 atoms, 256 k-points, light settings) to 54 s (16 atoms, 128 k-points, spin-polarised, light settings) on 4 vCPUs (AMD EPYC), summing to 3.4 min.", "r²SCAN single point, 3 runs (16 atoms, spin-polarised): from 7 s (128 k-points, light settings) to 24 s (7×7×7 k-mesh) on 16 vCPUs, summing to 51 s.", "r²SCAN relaxation (8 atoms, 7×7×7 k-mesh, spin-polarised, 5 steps): 9 s on 16 vCPUs (AMD EPYC).", "r²SCAN single point (8 atoms, 256 k-points, spin-polarised, light settings): 64 s on 4 vCPUs (AMD EPYC).", "r²SCAN single point with band energies, 2 runs (8 atoms, 686 k-points, bands at 78 k-points, spin-polarised): 10 to 14 s each on 16 vCPUs (AMD EPYC).", "r²SCAN single point with density of states (8 atoms, 128 k-points, 1,024-point k-mesh for the density of states, spin-polarised): 17 s on 4 vCPUs (AMD EPYC).", "r²SCAN+SOC single point with density of states (8 atoms, 128 k-points, 1,024-point k-mesh for the density of states): 36 s on 16 vCPUs (Intel Xeon).", "Together these used 52 vCPU-minutes."]}}